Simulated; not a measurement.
{"formula": "C14H32N6", "space_group": "P-1", "property": "Bader charges", "method": {"name": "r²SCAN+rVV10, with Bader's analysis of the density", "program": "our DFT code", "known_error": "In our tests on over 100 crystals, our DFT code's and VASP's mean charges of an element differed by 0.01 e in the median, and by about 0.3 e at most, in perchlorates, where our DFT code's match a calculation with all the electrons."}, "notes": ["Sites are numbered by element in the order of the structure's list, and are given only where an element's atoms differ by 0.05 e or more.", "A Bader charge is not an oxidation state: in a salt it's usually smaller, and in an alloy it also counts how the atoms share the space.", "Our own script averages the atoms' charges, and gives any maximum of the density on a bond between two like atoms of a non-metal or metalloid to those atoms.", "The remaining notes are on the crystal's structure and ground state.", "In a crystal of molecules, the gap in r²SCAN+rVV10 was typically 35 to 45% narrower than by G₀W₀ in our tests."], "structure": {"cell": {"a": 6.14, "b": 6.347, "c": 10.465, "alpha": 98.66, "beta": 92.85, "gamma": 109.96}, "sites": [["C", "2i", 0.0273, 0.4737, 0.0665], ["C", "2i", 0.0383, 0.8054, 0.3427], ["C", "2i", 0.1775, 0.6599, 0.2898], ["C", "2i", 0.3521, 0.1814, 0.4091], ["C", "2i", 0.4047, 0.0402, 0.8444], ["C", "2i", 0.4364, 0.7105, 0.1192], ["C", "2i", 0.423, 0.7586, 0.6564], ["H", "2i", 0.0246, 0.804, 0.4465], ["H", "2i", 0.0822, 0.3233, 0.0524], ["H", "2i", 0.0958, 0.4829, 0.305], ["H", "2i", 0.1318, 0.5752, 0.8851], ["H", "2i", 0.1403, 0.267, 0.7058], ["H", "2i", 0.1683, 0.0374, 0.2294], ["H", "2i", 0.1767, 0.9093, 0.6806], ["H", "2i", 0.2423, 0.0243, 0.8888], ["H", "2i", 0.2847, 0.6376, 0.5837], ["H", "2i", 0.3523, 0.7289, 0.3421], ["H", "2i", 0.3361, 0.3437, 0.4518], ["H", "2i", 0.3687, 0.0958, 0.4903], ["H", "2i", 0.4307, 0.6612, 0.0141], ["H", "2i", 0.4412, 0.6634, 0.734], ["H", "2i", 0.4875, 0.9395, 0.8918], ["H", "2i", 0.5155, 0.6032, 0.1642], ["N", "2i", 0.1373, 0.0421, 0.3243], ["N", "2i", 0.1994, 0.6685, 0.1514], ["N", "2i", 0.3506, 0.9481, 0.7057]], "relaxed_in": "r²SCAN+rVV10", "starting_structure": "a measured one from the Crystallography Open Database"}, "values": {"mean_charges_e": {"C": 0.36, "H": 0.05, "N": -1.12}, "charges_of_unlike_sites_e": {"C1": 0.37, "C2": 0.37, "C3": 0.32, "C4": 0.34, "C5": 0.38, "C6": 0.37, "C7": 0.39, "H1": 0.02, "H2": -0.02, "H3": 0.0, "H4": 0.01, "H5": 0.0, "H6": 0.37, "H7": 0.43, "H8": 0.0, "H9": 0.0, "H10": 0.05, "H11": -0.01, "H12": 0.04, "H13": 0.0, "H14": -0.03, "H15": 0.0, "H16": -0.02, "N1": -1.1, "N2": -1.11, "N3": -1.15}, "mean_basin_volumes_Å3": {"C": 7.3, "H": 6.3, "N": 12.0}}, "ground_state": {"method": "r²SCAN+rVV10", "program": "our DFT code", "energy_above_hull_meV_per_atom": 149, "magnetic_order": "none"}, "notes_on_the_results": {"notes": ["The remaining notes are on the crystal's structure and ground state.", "Its volume ends 6% smaller than in the measured structure from which it began. The calculation leaves out thermal and zero-point expansion."]}, "run_times": {"this_property": ["Our DFT code, r²SCAN+rVV10 single point with Bader charges (52 atoms, 120 k-points): 23 s on 16 vCPUs (AMD EPYC)."]}}